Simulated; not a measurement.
{"step": "H2* → 2 H*", "covered_by": "N(CH3)2*, 7 in the cell, or 4.8 a nm²", "face": "θ-CuAl₂(001)", "about": "Part of a network of reactions for the thermal atomic layer deposition of CuAl2 on itself. The slab was cut from the crystal at rev-vdW-DF2's lattice (a = 6.044, c = 4.870 Å), and is 7.1 Å thick, with its lowest 55% of atoms held and Al outermost. In rev-vdW-DF2 it had the lowest surface energy of 29 endings of 9 low-index faces that aren't polar, each in its smallest cell, at chemical potentials midway between those of the film's equilibria with its two neighbouring solids. In rev-vdW-DF2's tests of this slab with Cl, CO and an adatom, a finer k-mesh than the energies' moved an energy of adsorption by up to 0.07 eV (5.8%), a wider cell (where the site was the same) by 0.02 eV (1.8%), and more held layers by 0.10 eV (8.0%), where the percentages are of those energies' mean size. The film is taken to be this form of the crystal, though it may grow in another, or be amorphous.", "method": "Plane-wave PAW DFT in our DFT code. rev-vdW-DF2 made the structures and vibrations, from starts that learned potentials proposed, and r²SCAN+rVV10, optB88-vdW and RPBE are single points on those structures. optB88-vdW is close kin to rev-vdW-DF2, so their agreement shows little. RPBE has no dispersion, so it binds large fragments too weakly, to the slab and to each other. A star marks what is adsorbed. Energies are electronic, with no zero-point energy unless they say so. PET-MAD ran with D3 dispersion. The slab is Al64Cu24, with its lowest 48 atoms held, in a cell of 1.46 nm² by 25 Å, with a dipole correction. Its k-mesh is 3×3 for structures and 3×3 for energies, which are extrapolated from a Gaussian smearing of 0.2 eV. Each energy had a search for lower electronic states. rev-vdW-DF2's also tested for a magnet, and the other methods have spin only where it found one. In a bond or a structure the slab's atoms are marked (s) and the layer's (l), and z is from the slab's highest atom under the layer alone. Atoms count as bonded within 1.22 times the sum of their covalent radii plus 0.1 Å, and hollows of different stacking aren't told apart. Wavenumbers are with the slab held still, so by the reduced mass the stretch of a bond to one of its atoms is too low, by up to about half where that atom is much the lighter. The layer is held still too, so the stretch of a heavy atom's bond to one of its light atoms can be several times too low. The layer's copies are spectators, and whatever the equation names is added to them. Every structure has that same count, which stay whole on the slab but are arranged anew, and its energy is taken against the layer alone, as its own search arranged it, which needn't be the lowest way. What is added can squeeze the spectators into the rest of a small cell, which can cost more than on a wide face at this coverage. Only a metal atom that is added, bare or in a complex, may bond to spectators, and not if one of its ligands is their like. Any other bond to one counts as another species, and so as another step. Whether such a layer would form, or last at a process's temperature, isn't tested here. Each reactant and product is at its lowest found, in a cell of its own with the whole layer. But H2* was sought by landing the free molecule, so a lower form may lie behind a barrier. A path may pass through such a form, and the values still count from the given one.", "the_layer_alone_in_rev-vdW-DF2": {"copies_by_their_bonds": {"N to 2 Al": 5, "N to 1 Al": 2}, "it_rebuilds_the_face": "It moves atoms of the slab by up to about 0.9 Å."}, "search": "The learned potential PET-MAD began 18 scans and 40 guesses with the bonds half made, tried tops in 112 further arrangements of the spectators, and refined the lowest. DFT tried 3 of its lowest paths, and a lower one may exist. Moves between sites, of the spectators too, are taken to be faster than the step.", "known_errors": ["Against 15 barriers of small molecules on Ru, Rh, Ir and NiAl, derived from measurements (three are those of functionals that match molecular beams, one of them RPBE), the mean absolute error was 0.41 eV (46% of the mean size) in rev-vdW-DF2, 0.50 (55%) in r²SCAN+rVV10, 0.35 (39%) in optB88-vdW and 0.16 (18%) in RPBE. On average rev-vdW-DF2 put the 7 from the gas 0.56 eV (77%) too low, the 5 splittings on the surface 0.29 eV (31%) too low and the 3 recombinations 0.28 eV (22%) too high. In rev-vdW-DF2, 29 differences between them of over 0.2 eV (0.87 on average) were 58% off, and 86% had the right sign. So rev-vdW-DF2 missed our pass mark (0.2 eV and 25%, with differences under 50% off and 85% right in sign). RPBE met it. Trends between faces are barely tested. No measured case had a halogen, a precursor or a large ligand, or was on Mo or a silicide.", "That check is of clean faces. Among spectators only two values were checked, water's binding among O on Ru and CO's barrier to burning among O on Rh (with 0.44 of a layer, against the measured 0.5), and the mean absolute error was 0.18 eV (20% of the mean size) in rev-vdW-DF2, 0.33 (37%) in r²SCAN+rVV10, 0.18 (21%) in optB88-vdW and 0.27 (30%) in RPBE. These are too few for a pass.", "A lower arrangement may exist. A fragment that is no step's reactant has seldom had such a start.", "Of 161 random states and tops on covered faces, a search twice as long from another seed found one lower by over 0.1 eV for 29 (18%), by 1.12 eV at most, and only a higher one for 25. It found one for 1 of the 2 that had none.", "In 14 random cases with no spin in the narrower cells, VASP's r²SCAN+rVV10 gave the saddles' heights over their two ends within 0.008 eV of this program's on average (1.0% of their mean size), and 0.04 eV at worst."], "outcome": "The top is a saddle that was converged on DFT's forces, with a negative curvature along its mode. DFT relaxations from its two sides gave the structures before and after it. Those could stop at 0.05 eV/Å, so either may be a shelf and no true minimum.", "top_above_the_reactants_eV": {"covered": {"rev-vdW-DF2": 0.9, "r²SCAN+rVV10": 0.84, "optB88-vdW": 0.96, "RPBE": 1.21, "range": "0.37 eV, 38% of their mean size (0.12 eV without RPBE)"}, "clean": {"rev-vdW-DF2": 0.63, "r²SCAN+rVV10": 0.56, "optB88-vdW": 0.68, "RPBE": 0.73}}, "top_above_the_free_molecule_eV": {"covered": {"rev-vdW-DF2": 0.84, "r²SCAN+rVV10": 0.8, "optB88-vdW": 0.89, "RPBE": 1.22, "range": "0.42 eV, 45% of their mean size (0.09 eV without RPBE)", "signs": "agree"}, "clean": {"rev-vdW-DF2": 0.58, "r²SCAN+rVV10": 0.51, "optB88-vdW": 0.61, "RPBE": 0.74}}, "top_above_the_products_eV": {"covered": {"rev-vdW-DF2": 0.87, "r²SCAN+rVV10": 0.87, "optB88-vdW": 1.03, "RPBE": 0.88, "range": "0.16 eV, 18% of their mean size (0.16 eV without RPBE)"}, "clean": {"rev-vdW-DF2": 0.76, "r²SCAN+rVV10": 0.66, "optB88-vdW": 0.9, "RPBE": 0.81}}, "reaction_energy_eV": {"covered": {"rev-vdW-DF2": 0.02, "r²SCAN+rVV10": -0.03, "optB88-vdW": -0.07, "RPBE": 0.34, "range": "0.41 eV, 357% of their mean size (0.09 eV without RPBE)", "signs": "differ, but only by RPBE's"}, "clean": {"rev-vdW-DF2": -0.13, "r²SCAN+rVV10": -0.1, "optB88-vdW": -0.22, "RPBE": -0.07}}, "rise_of_the_top_from_the_clean_face_eV": {"rev-vdW-DF2": 0.26, "r²SCAN+rVV10": 0.28, "optB88-vdW": 0.27, "RPBE": 0.48, "range": "0.22 eV, 68% of their mean size (0.02 eV without RPBE)", "signs": "agree"}, "rates": {"about": "By transition-state theory, at kT/h over the highest in free energy of the top and the two sides, with no tunnelling, diffusion or count of equivalent paths. Where two fragments meet, a constant is per site, and is to be multiplied by both coverages. The adsorbate's atoms vibrate harmonically on a rigid slab, with imaginary modes and those under 50 cm⁻¹ raised to that, which understates the entropy of what is loosely bound. They leave out the layer's own vibrations and the entropy of its arrangements.", "°C": [200, 300, 400], "forward": {"rev-vdW-DF2_zero_point_change_to_the_top_eV": -0.02, "rev-vdW-DF2_prefactor_over_the_top_at_300_°C_per_s": "3.2e+10", "log10_rate_constant_per_s": {"rev-vdW-DF2": [1.4, 2.8, 3.9], "r²SCAN+rVV10": [2.0, 3.3, 4.3], "optB88-vdW": [0.7, 2.3, 3.4], "RPBE": [-2.0, 0.0, 1.5], "range": [4.0, 3.3, 2.8], "range_without_RPBE": [1.3, 1.0, 0.9]}}, "backward": {"rev-vdW-DF2_zero_point_change_to_the_top_eV": -0.05, "rev-vdW-DF2_prefactor_over_the_top_at_300_°C_per_s": "9.7e+12", "log10_rate_constant_per_s": {"rev-vdW-DF2": [4.2, 5.8, 6.9], "r²SCAN+rVV10": [4.3, 5.8, 6.9], "optB88-vdW": [2.5, 4.4, 5.7], "RPBE": [4.1, 5.7, 6.9], "range": [1.8, 1.4, 1.2], "range_without_RPBE": [1.8, 1.4, 1.2]}}, "from_the_gas": {"about": "Of an ideal gas that is trapped at every collision, and then either leaves or takes this step, on 15 sites a nm². It assumes a free way to where the path begins, which may be a ready hole in the layer, so the real chance may be orders of magnitude lower.", "collisions_per_site_and_s_at_10_Pa": [57000.0, 52000.0, 48000.0], "log10_chance_per_collision_if_the_way_in_is_free": {"rev-vdW-DF2": [-10.6, -9.1, -8.0], "r²SCAN+rVV10": [-10.2, -8.7, -7.7], "optB88-vdW": [-11.1, -9.5, -8.4], "RPBE": [-14.7, -12.4, -10.9], "range": [4.5, 3.7, 3.2], "range_without_RPBE": [0.9, 0.8, 0.7]}}}, "in_rev-vdW-DF2": {"apart": {"H2*": "it lies clear of the slab", "H*": "H to 1 Al and 1 Cu"}, "along_the_path": {"before": {"eV_against_the_top_on_the_structures_mesh": -0.86, "parting_H1–H2_Å": 0.75, "bonded": "it lies clear of the slab"}, "top": {"eV_against_the_top_on_the_structures_mesh": 0.0, "parting_H1–H2_Å": 0.98, "bonded": "H to 1 Al (×2)"}, "after": {"eV_against_the_top_on_the_structures_mesh": -0.87, "parting_H1–H2_Å": 2.28, "bonded": "H to 2 Al; H to 1 Al"}}, "at_the_top": {"bonds_to_the_slab_Å": {"H1–Al(s)": [1.95], "H2–Al(s)": [1.82]}, "own_bonds_Å": {"H1–H2": 0.98}, "bader_charge_e": -0.65, "bader_charges_e": {"H1": -0.26, "H2": -0.39}, "work_function_eV": {"the_layer_alone": 2.85, "with_it": 2.91}, "wavenumbers_cm-1": "767i 541 655 784 1135 1410", "to_the_nearest_spectators_Å": ["H1–H(l) 1.98", "H1–N(l) 2.50", "H2–N(l) 2.69"], "structure_Å": "H1 0.00 0.00 0.66; H2 -0.66 -0.57 1.10; Al(s) 1.21 0.10 -0.87; Al(s) -1.47 -1.22 -0.39; H(l) 1.59 -1.01 1.26; N(l) -0.87 2.11 1.69; N(l) -2.64 -2.38 0.84"}}, "notes_on_the_results": {"doubts": ["H2*, with the layer, moves an atom of the slab by about 0.91 Å, so it doesn't simply lie on the face as that was cut.", "H*, with the layer, moves an atom of the slab by about 1.02 Å, so it doesn't simply lie on the face as that was cut.", "The top, with the layer, moves an atom of the slab by about 0.81 Å, so it doesn't simply lie on the face as that was cut."]}, "run_times": ["a search for a fragment's layers with the learned potential PET-MAD (196 atoms): 6,075 s on 16 vCPUs (AMD EPYC).", "anneals by molecular dynamics, and relaxations with a learned potential, and not DFT (151 atoms): 140 s on one shared H100.", "relaxations with a learned potential, and not DFT (151 atoms): 2 s on one shared H100.", "rev-vdW-DF2 relaxation of a slab in our DFT code, 5 runs (151 atoms): 229 to 547 s each on 16 vCPUs (AMD EPYC).", "rev-vdW-DF2 single point on a slab in our DFT code, with a search for lower electronic states, 3 runs (151 to 153 atoms): 163 to 458 s each on 16 vCPUs (AMD EPYC, Intel Xeon).", "a search for a fragment's poses with the learned potential PET-MAD (90 atoms): 139 s on 16 vCPUs (AMD EPYC).", "a search for a step's saddles with the learned potential PET-MAD, 2 runs (90 to 153 atoms): 840 to 3,477 s each on 16 vCPUs (AMD EPYC).", "a search for a fragment's poses among spectators with the learned potential PET-MAD (153 atoms): 934 s on 16 vCPUs (AMD EPYC).", "rev-vdW-DF2 search for a saddle and its ends in our DFT code, with the learned potential PET-MAD choosing the steps (153 atoms): 5,295 s on 16 vCPUs (Intel Xeon).", "r²SCAN+rVV10 single point on a slab in our DFT code, with a search for lower electronic states, 2 runs (151 to 153 atoms): 196 to 362 s each on 16 vCPUs (AMD EPYC, Intel Xeon).", "optB88-vdW single point on a slab in our DFT code, with a search for lower electronic states, 2 runs (151 to 153 atoms): 69 to 78 s each on 16 vCPUs (AMD EPYC).", "RPBE single point on a slab in our DFT code, with a search for lower electronic states, 2 runs (151 to 153 atoms): 52 to 138 s each on 16 vCPUs (AMD EPYC, Intel Xeon).", "rev-vdW-DF2 force constants of an adsorbate by finite differences in our DFT code (153 atoms): 469 s on 16 vCPUs (Intel Xeon)."]}